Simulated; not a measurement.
{"material": "NbIr₃ on 3C-SiC(110)", "family": "contacts to silicon carbide", "design": {"semiconductor": "3C-SiC", "face": "(110)", "contact": "NbIr3"}, "name": "NbIr₃ on 3C-SiC(110)", "semiconductor": "3C-SiC", "semiconductor_face": "(110)", "contact": "NbIr3", "contact_structure": "relaxed from COD 1538111", "contact_space_group": "Pm-3m", "spin": "none, so any magnetic order is left out", "terminating_element": null, "segregated_element": null, "method": "Periodic cells of alternating semiconductor and contact, each with two interfaces and its own orientation of the contact, which takes the strain. The learned potential PET-MAD chose each cell's endings and arrangement. Our DFT code then relaxed all but the semiconductor's middle in r²SCAN (PAW, 480 eV). A barrier joins r²SCAN's Fermi level to the bulk's HSE06 band edges through the electrostatic potential in that middle, with spin–orbit coupling in the valence edge. It and the interface energy are means of the cell's two interfaces. The interface energy is against the bulk semiconductor and the strained contact, whose strain energy is the learned potential's, at the chemical potentials given, which are in the middle of any range that is left free, and against the pure element for any added atoms. That with no reservoir has each cell at the potentials that favour it least, of those that the two crystals allow. A relaxation has settled once its forces are under 0.12 eV/Å and the next step promises under 0.03 eV, or once they are under 0.35 eV/Å and two steps have gained under 0.03 eV.", "check_against_measurements": {"summary": "This method failed its comparison with measurements on such contacts. Against 8 published barriers of cleanly laid or reacted contacts on bare 6H-SiC, it was 0.39 eV off (root mean square), and 0.18 eV too high on average. Seven more, on oxygen-covered 3C-SiC, were 0.71 eV too low. Over all 15, the difference between two contacts was 0.51 eV off, which is worse than the 0.41 eV of predicting none, and had the right sign in only 12 of 23 pairs that differ by 0.2 eV or more. Most compounds, and interface energies, are unchecked. The calculated gaps are 0.11 to 0.14 eV under the measured ones in Hara's thesis (Kyoto University). So these values are this method's, and aren't known to be a real contact's.", "properties": {}}, "notes": ["with one cell, the barrier is that of the arrangement found, and another search could give a different one", "every interface is clean and at 0 K; the search lets the outer 3 to 4 Å of each crystal mix, which for a reactive metal can take up most or all of the contact, as that may be only 11 Å thick", "the search is short and can miss the lowest arrangement, and the barriers have no image lowering or band bending", "the k-mesh is shifted to leave out the zone's centre, so states at a band's very edge aren't sampled; a negative barrier means that the Fermi level lies in the band, and its size is rough", "VASP supplied the band edges' small steps from the k-mesh to the true extrema, and the spin–orbit shift"], "electron_barrier_eV": 0.77, "hole_barrier_eV": 1.46, "hse06_band_gap_eV": 2.22, "interface_energy_J_per_m2": 1.99, "interface_energy_with_no_reservoir_J_per_m2": 2.77, "values_are": "means over the cells", "cells_without_a_result": 0, "barrier_standard_error_eV": 0.27, "barrier_standard_error_is": "from the 0.27 eV by which such a contact's cells usually scatter", "chemical_potentials_against_the_elements_eV": {"Si": -0.36, "C": -0.36, "Nb": -1.35, "Ir": -0.45}, "cells": [{"contact_face": "(110)", "contact_strains_percent": [-3.3, -3.3], "area_angstrom2": 40.2, "formula": "C41Ir28Nb8Si47", "electron_barrier_eV": 0.77, "hole_barrier_eV": 1.46, "interface_energy_J_per_m2": 1.99, "k_mesh": [6, 4, 1], "largest_force_eV_per_angstrom": 0.089, "relaxation_settled": true, "thickest_mixed_layer_angstrom": 0.0, "contact_atoms": 36, "contact_atoms_over_3.6_angstrom_from_the_semiconductors": 20, "structure_from_the_learned_potential": {"lattice_angstrom": [[3.079, 4.354, 0.0], [-6.157, 4.354, 0.0], [3.097, -2.097, 36.384]], "species": ["Ir", "Ir", "Ir", "Ir", "Nb", "Ir", "Nb", "Ir", "Ir", "Ir", "Ir", "Ir", "Si", "Si", "Si", "C", "Si", "C", "Si", "Si", "Si", "C", "C", "Si", "C", "C", "Si", "C", "Si", "Si", "C", "Si", "C", "Si", "C", "Si", "C", "Si", "C", "Si", "C", "Si", "C", "Si", "C", "Si", "C", "Si", "C", "Si", "C", "Si", "C", "Si", "C", "Si", "C", "Si", "C", "Si", "C", "Si", "C", "Si", "C", "Si", "C", "Si", "C", "Si", "C", "Si", "C", "Si", "C", "Si", "C", "C", "Si", "Si", "C", "Si", "C", "Si", "C", "C", "Si", "C", "Si", "C", "C", "Si", "Si", "Si", "C", "Si", "C", "Si", "Si", "Si", "Ir", "Ir", "Ir", "Ir", "Nb", "Ir", "Ir", "Nb", "Ir", "Ir", "Ir", "Ir", "Nb", "Nb", "Ir", "Ir", "Ir", "Ir", "Ir", "Ir", "Nb", "Nb", "Ir", "Ir"], "cartesian_positions_angstrom": [[-4.134, 5.857, -14.661], [-2.616, 8.008, -14.609], [-1.018, 3.607, -14.561], [0.518, 5.803, -14.515], [-3.382, 3.722, -13.303], [-1.822, 5.827, -13.303], [-0.232, 1.441, -13.049], [1.285, 3.585, -13.058], [-2.428, 7.887, -11.8], [-1.163, 3.785, -11.794], [0.483, 5.898, -11.763], [-4.421, 5.944, -10.83], [-1.936, 5.81, -10.656], [-3.228, 3.696, -10.422], [0.435, 3.726, -10.126], [1.412, 5.311, -9.917], [-0.005, 0.177, -9.876], [-3.094, 3.236, -8.548], [-4.547, 6.553, -8.492], [-1.591, 2.11, -8.466], [-1.575, 6.558, -8.446], [-0.026, 3.16, -8.409], [-3.047, 7.718, -8.37], [-3.079, 4.343, -6.991], [-1.544, 5.426, -6.949], [-4.585, 5.451, -6.943], [-0.006, 4.326, -6.943], [1.514, 5.43, -6.897], [0.006, 0.047, -6.866], [-1.539, 6.526, -5.394], [-3.083, 3.268, -5.417], [-4.607, 6.539, -5.39], [-3.07, 7.624, -5.369], [-1.549, 2.177, -5.383], [-0.004, 3.258, -5.386], [-3.079, 4.354, -3.848], [-1.539, 5.442, -3.848], [-6.157, 4.354, -3.848], [-4.618, 5.442, -3.848], [0.0, 4.354, -3.848], [-1.539, 1.088, -3.848], [-1.539, 6.531, -2.309], [-3.079, 3.265, -2.309], [-4.618, 6.531, -2.309], [-3.079, 7.619, -2.309], [-1.539, 2.177, -2.309], [0.0, 3.265, -2.309], [-3.079, 4.354, -0.77], [-1.539, 5.442, -0.77], [-6.157, 4.354, -0.77], [-4.618, 5.442, -0.77], [0.0, 4.354, -0.77], [-1.539, 1.088, -0.77], [-1.539, 6.531, 0.77], [-3.079, 3.265, 0.77], [-4.618, 6.531, 0.77], [-3.079, 7.619, 0.77], [-1.539, 2.177, 0.77], [0.0, 3.265, 0.77], [-3.079, 4.354, 2.309], [-1.539, 5.442, 2.309], [-6.157, 4.354, 2.309], [-4.618, 5.442, 2.309], [0.0, 4.354, 2.309], [-1.539, 1.088, 2.309], [-1.539, 6.531, 3.848], [-3.079, 3.265, 3.848], [-4.618, 6.531, 3.848], [-3.079, 7.619, 3.848], [-1.539, 2.177, 3.848], [0.0, 3.265, 3.848], [-3.081, 4.352, 5.403], [-1.538, 5.438, 5.394], [-6.155, 4.358, 5.377], [-4.616, 5.445, 5.396], [0.0, 4.347, 5.391], [-1.543, 1.086, 5.38], [-3.07, 7.626, 6.906], [-1.551, 2.171, 6.921], [-1.539, 6.527, 6.933], [-0.006, 3.251, 6.926], [1.551, 2.184, 6.94], [-3.082, 3.267, 6.96], [0.002, 0.042, 8.411], [1.51, 5.423, 8.433], [-1.54, 5.426, 8.484], [-0.006, 4.318, 8.482], [-4.587, 5.447, 8.494], [-3.077, 4.348, 8.532], [-3.061, 7.711, 9.918], [-0.027, 3.142, 9.948], [-1.566, 6.58, 9.959], [-1.598, 2.104, 10.001], [-4.546, 6.528, 10.068], [-3.086, 3.248, 10.082], [-0.04, 0.155, 11.435], [1.385, 5.316, 11.458], [0.382, 3.767, 11.642], [-3.211, 3.72, 11.962], [-1.904, 5.849, 12.14], [-4.414, 5.858, 12.385], [0.509, 5.974, 13.321], [-1.16, 3.823, 13.343], [-2.487, 7.857, 13.378], [1.334, 3.636, 14.579], [-0.212, 1.531, 14.655], [-3.386, 3.732, 14.835], [-1.848, 5.842, 14.897], [0.526, 5.86, 16.067], [-1.004, 3.678, 16.146], [-2.603, 8.082, 16.185], [-4.152, 5.882, 16.241], [-0.294, 1.544, 17.542], [-3.316, 3.687, 17.546], [1.256, 3.729, 17.545], [-1.784, 5.876, 17.577], [-4.11, 5.887, 18.958], [-1.034, 3.713, 18.996], [-2.566, 8.07, 18.963], [0.504, 5.887, 18.994], [1.308, 3.697, 20.365], [-1.824, 5.92, 20.413], [-0.247, 1.525, 20.393], [-3.36, 3.725, 20.408]]}, "structure_relaxed_in_r2scan": {"lattice_angstrom": [[3.079, 4.354, 0.0], [-6.157, 4.354, 0.0], [3.083, -2.067, 36.388]], "species": ["Ir", "Ir", "Ir", "Ir", "Nb", "Ir", "Nb", "Ir", "Ir", "Ir", "Ir", "Ir", "Si", "Si", "Si", "C", "Si", "C", "Si", "Si", "Si", "C", "C", "Si", "C", "C", "Si", "C", "Si", "Si", "C", "Si", "C", "Si", "C", "Si", "C", "Si", "C", "Si", "C", "Si", "C", "Si", "C", "Si", "C", "Si", "C", "Si", "C", "Si", "C", "Si", "C", "Si", "C", "Si", "C", "Si", "C", "Si", "C", "Si", "C", "Si", "C", "Si", "C", "Si", "C", "Si", "C", "Si", "C", "Si", "C", "C", "Si", "Si", "C", "Si", "C", "Si", "C", "C", "Si", "C", "Si", "C", "C", "Si", "Si", "Si", "C", "Si", "C", "Si", "Si", "Si", "Ir", "Ir", "Ir", "Ir", "Nb", "Ir", "Ir", "Nb", "Ir", "Ir", "Ir", "Ir", "Nb", "Nb", "Ir", "Ir", "Ir", "Ir", "Ir", "Ir", "Nb", "Nb", "Ir", "Ir"], "cartesian_positions_angstrom": [[-4.096, 5.819, -14.669], [-2.57, 7.987, -14.592], [-0.995, 3.604, -14.616], [0.542, 5.8, -14.548], [-3.312, 3.686, -13.317], [-1.803, 5.81, -13.289], [-0.241, 1.434, -13.11], [1.312, 3.574, -13.112], [-2.36, 7.874, -11.806], [-1.124, 3.768, -11.764], [0.527, 5.876, -11.782], [-4.427, 5.989, -10.88], [-1.922, 5.794, -10.656], [-3.232, 3.702, -10.427], [0.428, 3.783, -10.078], [1.432, 5.319, -9.914], [-0.01, 0.137, -9.901], [-3.094, 3.242, -8.555], [-4.563, 6.554, -8.496], [-1.589, 2.118, -8.466], [-1.567, 6.546, -8.436], [-0.033, 3.176, -8.396], [-3.045, 7.702, -8.379], [-3.08, 4.347, -6.989], [-1.546, 5.425, -6.934], [-4.591, 5.452, -6.951], [-0.01, 4.333, -6.923], [1.515, 5.431, -6.899], [0.004, 0.038, -6.874], [-1.54, 6.527, -5.391], [-3.085, 3.268, -5.417], [-4.608, 6.541, -5.392], [-3.071, 7.627, -5.37], [-1.551, 2.177, -5.383], [-0.006, 3.256, -5.381], [-3.079, 4.354, -3.848], [-1.539, 5.442, -3.848], [-6.157, 4.354, -3.848], [-4.618, 5.442, -3.848], [0.0, 4.354, -3.848], [-1.539, 1.088, -3.848], [-1.539, 6.531, -2.309], [-3.079, 3.265, -2.309], [-4.618, 6.531, -2.309], [-3.079, 7.619, -2.309], [-1.539, 2.177, -2.309], [0.0, 3.265, -2.309], [-3.079, 4.354, -0.77], [-1.539, 5.442, -0.77], [-6.157, 4.354, -0.77], [-4.618, 5.442, -0.77], [0.0, 4.354, -0.77], [-1.539, 1.088, -0.77], [-1.539, 6.531, 0.77], [-3.079, 3.265, 0.77], [-4.618, 6.531, 0.77], [-3.079, 7.619, 0.77], [-1.539, 2.177, 0.77], [0.0, 3.265, 0.77], [-3.079, 4.354, 2.309], [-1.539, 5.442, 2.309], [-6.157, 4.354, 2.309], [-4.618, 5.442, 2.309], [0.0, 4.354, 2.309], [-1.539, 1.088, 2.309], [-1.539, 6.531, 3.848], [-3.079, 3.265, 3.848], [-4.618, 6.531, 3.848], [-3.079, 7.619, 3.848], [-1.539, 2.177, 3.848], [0.0, 3.265, 3.848], [-3.08, 4.354, 5.4], [-1.538, 5.44, 5.391], [-6.156, 4.357, 5.379], [-4.616, 5.445, 5.399], [-0.001, 4.348, 5.386], [-1.544, 1.086, 5.38], [-3.071, 7.625, 6.91], [-1.552, 2.172, 6.917], [-1.537, 6.53, 6.928], [-0.008, 3.252, 6.921], [1.548, 2.186, 6.944], [-3.081, 3.269, 6.954], [-0.001, 0.03, 8.42], [1.513, 5.422, 8.431], [-1.539, 5.43, 8.476], [-0.009, 4.324, 8.462], [-4.595, 5.447, 8.504], [-3.075, 4.354, 8.52], [-3.066, 7.696, 9.933], [-0.036, 3.156, 9.939], [-1.558, 6.578, 9.957], [-1.598, 2.113, 9.987], [-4.561, 6.523, 10.081], [-3.079, 3.259, 10.067], [-0.05, 0.127, 11.45], [1.401, 5.333, 11.447], [0.336, 3.862, 11.588], [-3.166, 3.727, 11.938], [-1.856, 5.862, 12.163], [-4.391, 5.811, 12.446], [0.496, 6.007, 13.314], [-1.129, 3.808, 13.322], [-2.504, 7.849, 13.393], [1.326, 3.675, 14.606], [-0.213, 1.518, 14.709], [-3.386, 3.764, 14.792], [-1.815, 5.839, 14.901], [0.526, 5.859, 16.083], [-1.012, 3.685, 16.183], [-2.59, 8.072, 16.177], [-4.133, 5.889, 16.23], [-0.265, 1.543, 17.537], [-3.322, 3.705, 17.508], [1.28, 3.732, 17.548], [-1.774, 5.882, 17.581], [-4.091, 5.891, 18.963], [-1.024, 3.715, 18.981], [-2.552, 8.074, 18.967], [0.516, 5.897, 18.977], [1.3, 3.717, 20.378], [-1.795, 5.911, 20.426], [-0.234, 1.536, 20.383], [-3.338, 3.724, 20.399]]}}], "notes_on_the_results": {"notes": ["the search could add or remove atoms at the chemical potentials given, as if from a reservoir, and the interface energy includes what that gained; had the two crystals been their only source, with pure elements left over, the same cells would give 2.77 J/m², or less if those elements reacted in turn"]}, "run_times": ["structure search with the learned potential PET-MAD (124 atoms): 727 s on 16 vCPUs (AMD EPYC).", "r²SCAN relaxation in our DFT code (124 atoms): 199 s on 16 vCPUs (Intel Xeon).", "r²SCAN single point in our DFT code (124 atoms): 599 s on 16 vCPUs (Intel Xeon)."]}